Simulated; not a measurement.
{"formula": "Ga2SnCl8", "space_group": "C2/m", "property": "band gap", "method": {"name": "HSE06, without phonons or spin–orbit coupling, but for the values that name the coupling", "program": "dft"}, "notes": ["HSE06's band edges were sought on its k-mesh, at points where the ground state's bands lie at or near their edges, and where its own levels pointed to a narrower gap. So a place that symmetry doesn't fix is usually taken from those bands, and is only rough.", "The change that spin–orbit coupling makes to the gap is from HSE06 made self-consistent with it.", "Coordinates of k are in the reciprocal axes of the conventional cell."], "caution": "The crystal's structure or ground state is in some doubt; see the notes after the results.", "structure": {"cell": {"a": 12.596, "b": 7.322, "c": 6.787, "beta": 103.71}, "sites": [["Ga", "4i", 0.2033, 0, 0.6799], ["Sn", "2a", 0, 0, 0], ["Cl", "4i", 0.1761, 0, 0.3453], ["Cl", "4i", 0.3774, 0, 0.7898], ["Cl", "8j", 0.1169, 0.2325, 0.7762]], "relaxed_in": "r²SCAN+rVV10", "starting_structure": "a calculated one, made by putting other elements into a structure from the Materials Project or the Crystallography Open Database and relaxing it with the learned potential PET-OMat"}, "values": {"band_gap_eV": 4.39, "gap_type": "indirect", "valence_top_at": "zone-boundary point k = (1, 0, −0.5)", "conduction_bottom_at": "near k = (0, 0.13, 0.5)", "least_direct_gap_eV": 4.52, "least_direct_gap_at": "zone-boundary point k = (0.5, 0.5, −0.5)", "band_gap_with_spin_orbit_eV": 4.28, "least_direct_gap_with_spin_orbit_eV": 4.41}, "ground_state": {"method": "r²SCAN+rVV10", "program": "dft", "energy_above_hull_meV_per_atom": 26, "band_gap_eV": 3.71, "band_gap_with_spin_orbit_eV": 3.61, "magnetic_order": "none"}, "notes_on_the_results": {"notes": ["The remaining notes are on the crystal's structure and ground state.", "The crystal's relaxation moved far from the starting structure.", "The crystal lies 26 meV per atom above another structure of this formula, one from Alexandria in space group C2/c."], "on_the_method": {"known_error": "In our tests on ten ionic halides to which it gave 4 to 6 eV, HSE06 was 1.1 to 2.6 eV narrower than the measured band gap."}}, "run_times": {"this_property": ["HSE06 single point with band energies, 2 runs (11 atoms): 20 s (18 k-points, bands at 4 k-points) and 43 s (3×3×3 k-mesh, bands at 6 k-points) on 16 vCPUs (Intel Xeon).", "HSE06+SOC single point with band energies (11 atoms, 18 k-points, bands at 4 k-points): 2.2 min on 16 vCPUs (Intel Xeon).", "Together these used 51 vCPU-minutes."]}}